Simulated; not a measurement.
{"formula": "Ba2AlNbO6", "space_group": "Fm-3m", "property": "point defect", "of": {"defect": "Nb vacancy"}, "method": {"name": "HSE06 supercell at one k-point, with the atoms held where r²SCAN left them after a search in PBEsol, and corrected for its size", "program": "VASP 6.6.1, with our DFT code for the band gap and the permittivities, and pydefect 0.10.1 for the correction"}, "notes": ["The remaining notes are on the crystal's structure and ground state.", "In a wide-gap oxide of Ti, V, Nb, Ta, Mo or W, the gap in r²SCAN is typically 0 to 15% below the measured edge of absorption, by our tests."], "caution": "Some of these results are doubtful; see the notes after them.", "values": {"stable_charges": null, "transition_levels": null}, "structure": {"cell": {"a": 7.976}, "sites": [["Ba", "8c", 0.25, 0.25, 0.25], ["Al", "4a", 0, 0, 0], ["Nb", "4b", 0.5, 0.5, 0.5], ["O", "24e", 0.2476, 0, 0]], "relaxed_in": "r²SCAN", "starting_structure": "a calculated one from the Alexandria database"}, "ground_state": {"method": "r²SCAN", "program": "our DFT code", "energy_above_hull_meV_per_atom": 10, "magnetic_order": "none"}, "notes_on_the_results": {"notes": ["Charges from +3 to −5 were calculated, in a supercell of 60 atoms whose images lie 9.8 Å apart. There, at one mean-value k-point, away from Γ, VASP relaxed 68 defect structures with PBEsol, and then, with r²SCAN, the best at each charge that the defect held. A relaxation stops, often at its first step in the second functional, once it is predicted to gain under 4 meV more in the first or 8 meV in the second, and that gain is counted. One that runs out of steps may have up to 50 meV left. The size correction (after Kumagai and Oba) uses a static permittivity of 28.", "VASP then ran HSE06 on ten of the defect's structures and on the perfect cell, with the atoms held. Those are the states that were stable in r²SCAN or might become so, and the hybrid hasn't tested any other charge. The valence-band top is the perfect cell's highest level, moved by r²SCAN's step from its k-point to the true top, and the gap of 4.5 eV is HSE06's by our DFT code.", "Its levels in HSE06 aren't settled, since not every run finished soundly.", "Counting from the valence-band top, the study from r²SCAN's energies, in the same gap, has (+3/+2) at 1.09 eV; (+2/0) at 1.11 eV; (0/−1) at 1.69 eV; (−1/−4) at 1.71 eV; (−4/−5) at 1.95 eV. Not all of that study's levels are settled.", "These further numbers aren't settled. By HSE06's own states, at +3, +2, 0, −1, −2, −3, −4 and −5, (+3/0) lies 1.04 eV above the valence-band top, (0/−2) lies 1.69 eV above the valence-band top, the metastable (−4/−5) lies 1.72 eV above the valence-band top and (−2/−5) lies 1.77 eV above the valence-band top."], "on_the_method": {"known_error": "This sort of defect wasn't checked systematically, but donors' levels deeper than 0.1 eV were 0.3 eV from measured ones on average, and anion vacancies' 0.5 eV."}}, "run_times": {"this_property": ["Our DFT code, r²SCAN single point (10 atoms, 4×4×4 k-mesh): 4 s on 4 vCPUs (AMD EPYC).", "Our DFT code, HSE06 single point (10 atoms, 4×4×4 k-mesh): 10 s on 16 vCPUs (AMD EPYC).", "Our DFT code, r²SCAN single point with band energies (10 atoms, 5×5×5 k-mesh, bands at 4 k-points): 6 s on 4 vCPUs (AMD EPYC).", "Our DFT code, r²SCAN DFPT Γ-point phonons, permittivity and Born charges with their ground state (10 atoms, 4×4×4 k-mesh, further k-points of its own for the field's response): 22 s on 4 vCPUs (AMD EPYC).", "pydefect, finite-size charge corrections, 88 runs: 1 to 3 s each on 4 vCPUs, summing to 3.0 min.", "Its runs, timed or not, include those on the perfect crystal, and the semilocal search for the defect's structures."]}}